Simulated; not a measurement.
{"formula": "Ta5S8", "space_group": "P6_3/mmc", "property": "surface energy and work function", "of": {"face": "(1 0 -1 0)", "termination": "half a plane of Ta, with 2 S at 0.92 Å beneath it as cut"}, "method": {"name": "r²SCAN on a slab", "program": "dft", "known_error": "In our r²SCAN tests on four faces of Fe and Ni, work functions were 0.25 to 1.0 eV too low, and Fe's mean surface energy matched measurement; other magnets' are untested."}, "notes": ["The slab was started in the crystal's magnetic order, and no other was tried at the face.", "The surface stress is rough: in our test on one face of a metal, it went from 0.8 to 1.9 N/m with the mesh and the thickness.", "The moments are sizes, for each element's outermost atoms, however deep those lie. Each is within a sphere whose radius is about 0.4 of its atom's shortest bond, so a change in that bond at the face changes the value by that alone.", "The cut leaves half of one plane on each side, and a face that ends in a whole plane can have very different values.", "The slab is bare and stoichiometric. A learned potential (PET-OMat) chose its cut and starting positions, from which r²SCAN relaxed it. A reconstruction may have been missed, and no other thickness was tried.", "The values leave out spin–orbit coupling.", "The remaining notes are on the crystal's structure and ground state.", "The magnetic orders were compared without spin–orbit coupling, which is strong on Ta, and can change which is lowest.", "r²SCAN can give a metal moments that are too large, or that the real one lacks, and can choose the wrong order."], "caution": "The crystal's structure or ground state is in some doubt; see the notes after the results.", "structure": {"cell": {"a": 6.633, "c": 12.581}, "sites": [["Ta", "2a", 0, 0, 0], ["Ta", "2b", 0, 0, 0.25], ["Ta", "6h", 0.4948, 0.9896, 0.25], ["S", "4f", "1/3", "2/3", 0.1233], ["S", "12k", 0.1671, 0.3342, 0.6247]], "relaxed_in": "r²SCAN", "starting_structure": "a guess, made by putting other elements into another crystal's structure, and relaxing or resizing it with learned potentials", "slab": {"atoms": 52, "thickness_A": 11.5, "surface_cell": {"a": 6.63, "b": 12.58, "gamma": 90.0}}}, "values": {"surface_energy_J_per_m2": 1.14, "work_function_eV": 4.1, "tensile_surface_stress_averaged_over_directions_N_per_m": 0.8, "outer_atoms_move_out_from_slab_middle_A": {"Ta": -0.24}, "moment_within_spheres_of_topmost_atoms_μB": {"Ta": 0.12}, "their_moment_within_spheres_in_the_crystal_μB": {"Ta": 0.01}}, "ground_state": {"method": "r²SCAN", "program": "dft", "energy_above_hull_meV_per_atom": 0, "magnetic_order": "ferromagnetic"}, "notes_on_the_results": {"notes": ["The cut breaks 9.6 Ta–S (2.50 Å) and 9.6 Ta–Ta (3.32 to 3.42 Å) bonds per nm², for the two new faces together.", "The remaining notes are on the crystal's structure and ground state.", "Only estimates put some other structures of this formula higher, so one may still be lower. They rest partly on a stored DFT result in the DFT code's r²SCAN+rVV10, shifted by a fit to the scale of the DFT code's r²SCAN, and partly on a structure that a learned potential relaxed, and DFT didn't."]}, "run_times": {"this_property": ["The learned potential PET-OMat, first guess at the structure, which DFT may not use (26 atoms): 12 s on 4 vCPUs (AMD EPYC).", "The learned potential PET-OMat, screening and relaxations of candidate slabs, 4 runs: from 48 s (at most 96 atoms, 1 face) to 5.2 min (at most 161 atoms, 9 faces) on 16 vCPUs (Intel Xeon), summing to 8.5 min.", "r²SCAN relaxation in a fixed cell, 6 runs (spin-polarised, cell with vacuum): from 37 s (26 atoms, 36 k-points, 5 steps) to 11 min (52 atoms, 18 k-points, 9 steps) on 16 vCPUs, summing to 26 min.", "r²SCAN single point, 9 runs (spin-polarised): from 53 s (26 atoms, 81 k-points, cell with vacuum) to 3.9 min (52 atoms, 270 k-points) on 16 vCPUs, summing to 23 min.", "Together these used 15 vCPU-hours.", "These runs were for 5 cuts of its faces together."]}}